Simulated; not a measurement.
{"property": "binding of a point defect to a dislocation", "host": "ZnO", "host_structure": "wurtzite", "dislocation": "perfect basal screw dislocation", "burgers_vector": "1/3⟨11-20⟩, 3.24 Å long", "line": "⟨11-20⟩", "form": "shuffle set, in the middle of a six-membered ring (rings as seen along the line)", "defect": "P in place of O", "series": ["Substitutes for O, and its vacancy, at the perfect basal screw dislocation (shuffle set) in ZnO, by defect", "P in place of O at the dislocations of ZnO, by dislocation"], "definition": "The defect's energy in the perfect crystal less that at its best place found at the core, each over the same cell without it, so that a positive value means attraction. The defect is defined by the atoms added and removed, and may take any shape. The main value has the Fermi level at the middle of each method's own gap, and on each side the charge that HSE06 makes stable there, among those found. The cores' own bands keep their filling. The guest has left its site and is bonded to three or more O, as when it changes places with a neighbour, both at the core and in the perfect crystal. No start had the guest and that neighbour far apart, which may be lower still.", "cell": "A periodic cell of 576 atoms, 12.9 Å long along the line, has two straight dislocations of opposite sign. Each lies 16 Å from the nearest other, and the cell was strained to cancel its mean stress, except along the line. They were begun undissociated, and the cell is too small for widely split partials. One dislocation takes the defect.", "method": "Plane-wave PAW DFT in our DFT code, at 0 K, with no vibrations or spin–orbit coupling. Every run has a cutoff of 330 eV (the middle of its fade, and below the program's default for many elements) and Gaussian smearing of 0.01 eV. r²SCAN relaxed the structures, at its own lattice. The values in HSE06 and a dielectric-dependent r²SCAN hybrid (23.0% exact exchange, which is 1/ε∞ in r²SCAN) are single points on those. Each supercell's energy follows our DFT code's search for lower electronic states, magnetic ones included. The reference is a perfect supercell of 576 atoms with the same length along the line. Forces are under 0.02 eV/Å, at the k-point (¼, ¼, ¼). Charged cells have Kumagai and Oba's correction, with r²SCAN's static permittivity (a mean of 9.1), and the two cells are aligned by the potential at the atoms farthest from the cores. A charge counts only where our own test finds its carriers bound to the defect, and not spread through the cell or along a core. A carrier that only a hybrid's own relaxation would trap is missed.", "search": "At the core the learned potential PET-MAD made 58 relaxations, from unlike sites and from random leaps. At each charge of the main search another learned potential relaxed 38 starts. DFT relaxed 51 structures: the lowest of those and some sites picked for their strain or bonding, and at other charges its own lowest and some with a bond opened, and some in which the guest had changed places with a neighbour, on selected bonds only. The perfect crystal was searched likewise, with 23 in DFT, some from such a change of places.", "known_errors": "This kind of calculation missed its small check against measurements. In Si, r²SCAN binds neutral O 44% and neutral B 90% more strongly than measured, and neutral Au 53% more weakly, though measurements average over sites. A weaker check of sites, mostly against images of nitride alloys, passed with 9 of 10: in eight cases in GaN, AlN and diamond (four from one experiment) r²SCAN puts the solute on the observed side of the core, as its size alone would, and in GaN it picks the dislocation that gathers more Al, but not the one that gathers more Mg. Binding energies in other hosts, and the charge levels, are unchecked. In 15 repeats, a cell with 1.8 times the atoms changed r²SCAN's binding by 0.025 eV (3%) on average, and by up to 0.08 eV (20%) for a charged dopant in GaAs. In 5, a longer line changed it by 0.016 eV (1%) on average. In 29 random cases, two searches from different seeds, one twice as wide and neither with exchanges of atoms, gave main values within 0.05 eV in 25. For a vacancy and an interstitial in SiC they differed by 0.6 and 0.7 eV (19 and 66%). In 6 cases the energy at some charge differed by over 0.1 eV, so the other charges and the levels are less sure. On 67 bindings in 14 semiconductors, r²SCAN in VASP differed by 0.024 eV (2%) on average, and at most by 0.18 eV (43%), for Cu in InP. That leaves out five in which VASP ended in another spin state, and those in which it gave no value. In 58 tests of r²SCAN, PBEsol and RPBE on small cells, these settings gave forces within 0.5% of those at 600 eV with the default cores.", "doubts": ["Some of these results are doubtful; see the notes after them."], "charge": {"at_the_core": 3, "in_the_perfect_crystal": 5}, "binding_energy_eV": {"r²SCAN": 3.18, "HSE06": 2.77, "dielectric-dependent r²SCAN hybrid": 2.96}, "agreement": "All find attraction. They span 0.41 eV, or 14% of their mean size.", "by_charge": {"+5": {"r²SCAN at the core": "4 O at 1.53–1.58 Å, 0.0 μB, and metastable, as freeing carriers to a band gains 0.08 eV", "r²SCAN in the perfect crystal": "4 O at 1.55–1.60 Å, 0.0 μB"}, "+3": {"r²SCAN at the core": "3 O at 1.58–1.60 Å, 0.0 μB", "r²SCAN in the perfect crystal": "3 O at 1.60 Å, 0.0 μB", "binding_eV": {"r²SCAN": 2.91, "HSE06": 3.15}}, "+2": {"r²SCAN at the core": "1 O at 1.64 Å, 1.0 μB, and metastable, as freeing carriers to a band gains 0.78 eV", "r²SCAN in the perfect crystal": "1 O at 1.65 Å, 1.0 μB, and metastable, as freeing carriers to a band gains 0.23 eV"}, "+1": {"r²SCAN at the core": "1 O at 1.71 Å, 0.0 μB", "r²SCAN in the perfect crystal": "4 Zn at 2.30–2.32 Å, 2.0 μB", "binding_eV": {"r²SCAN": 2.14}}, "0": {"r²SCAN at the core": "4 Zn + 1 O at 2.29–2.85 Å, 1.0 μB, and metastable, as freeing carriers to a band gains 0.16 eV", "r²SCAN in the perfect crystal": "4 Zn at 2.25–2.26 Å, 1.0 μB"}, "−1": {"r²SCAN at the core": "5 Zn at 2.27–2.70 Å, 0.0 μB, and metastable, as freeing carriers to a band gains 0.06 eV", "r²SCAN in the perfect crystal": "4 Zn at 2.21–2.22 Å, 0.0 μB"}}, "charge_levels": {"about": "Transitions between the charges that count, in eV above the perfect crystal's valence edge, so with no shallow, hydrogen-like ones. HSE06 has only the charges that r²SCAN makes stable, or nearly so, in or near its gap, at the core or in the crystal. The core's are given only within the window in which the clean core stays neutral, as judged by the clean array's bands and by opening a bond to trap two carriers, with like trials of one.", "r²SCAN": {"crystal's_gap": 1.26, "in_the_perfect_crystal": {"+5/+3": 0.5, "+3/0": 0.68, "0/−1": 0.98}, "window": [0.01, 1.19], "at_the_core": "none found", "binding_eV_with_the_Fermi_level_at_the_window's_ends": [1.94, 1.18]}, "HSE06": {"crystal's_gap": 2.54, "in_the_perfect_crystal": {"+5/+3": 1.46, "+3/0": 1.68, "0/−1": 1.79}, "window": [0.03, 2.46], "at_the_core": {"+5/+3": 0.89, "+3/+1": 2.2, "+1/−1": 2.29}, "binding_eV_with_the_Fermi_level_at_the_window's_ends": [2.0, 1.01]}}, "by_place": {"about": "r²SCAN's binding at each unlike place that it relaxed, with the charge −1 there and in the perfect crystal. It leaves out 3 where the defect didn't hold that charge or the other dislocation changed, which may be lower. Where the guest has left its site, x and y are its own, and the volume is that site's.", "columns": ["x from the core's middle (Å)", "y", "the clean site's volume (% over the crystal's)", "nearest atoms", "binding (eV)"], "rows": [[0.7, 1.0, 0.6, "5 Zn at 2.27–2.70 Å", 0.86], [-0.8, -1.5, -0.6, "5 Zn at 2.26–2.45 Å", 0.79], [1.7, -1.2, -2.6, "4 Zn at 2.25–2.28 Å", 0.5], [-9.4, -6.7, -0.3, "4 Zn at 2.21–2.22 Å", -0.04, "between the dislocations"]]}, "structures_in_r²SCAN": {"about": "Of the main states. Atoms are given in Å from the guest, with z along the line, and at the core y normal to (0001). The crystal's nearest neighbours are 1.97 Å apart. A Löwdin charge depends on its basis, and suits only a comparison of the two places.", "clean_core": {"period_ang": 3.24, "in_6.47_ang_of_line": {"rings_of_3_4_5_or_7_atoms": {}, "atoms_without_their_four_usual_neighbours": {}}, "shortest_and_longest_bonds_ang": {"Zn–O": [1.96, 2.06]}, "least_and_greatest_bond_angle_deg": [88, 132]}, "at_the_core": {"ang_from_the_core's_middle": 2.1, "clean_site's_Voronoi_volume_percent_over_the_crystal's": -1.8, "clean_site's_neighbours": {"Zn": 4}, "electron's_potential_energy_at_the_clean_site_over_the_far_atoms'_eV": 0.12, "nearest_atoms": "3 O at 1.58–1.60 Å", "ang_off_its_site": 2.53, "host_atoms_that_moved_over_0.3_bonds": 4, "Lowdin_charge_e": 1.27, "moment_added_to_the_cell_muB": 0.0, "charge_correction_eV": 0.83, "shape": "The guest has left its site and is bonded to O, as when it changes places with a neighbour. The clean site is the one that it has left.", "atoms": ["P 0.00 0.00 0.00", "O -0.99 -0.58 -1.08", "O 1.43 -0.50 -0.47", "O -0.06 1.59 -0.11", "Zn -0.18 -0.27 2.30", "Zn 2.71 -0.17 1.20", "Zn -0.06 -0.15 -3.04", "Zn 1.85 2.44 -0.32", "Zn -1.20 2.43 -1.62", "Zn -3.05 -0.19 -0.86", "O 1.63 -0.93 2.64", "Zn -1.13 -3.15 -0.20", "Zn -1.26 2.47 1.90", "O 2.60 1.76 1.35", "Zn 2.68 -0.20 -2.25"]}, "in_the_perfect_crystal": {"nearest_atoms": "4 O at 1.55–1.60 Å", "ang_off_its_site": 2.97, "host_atoms_that_moved_over_0.3_bonds": 5, "Lowdin_charge_e": 2.09, "moment_added_to_the_cell_muB": 0.0, "charge_correction_eV": 2.19, "shape": "The guest has left its site and is bonded to O, as when it changes places with a neighbour.", "atoms": ["P 0.00 0.00 0.00", "O 0.70 0.63 1.22", "O 0.73 0.32 -1.32", "O -1.52 0.30 -0.03", "O 0.07 -1.59 0.11", "Zn -2.11 -1.90 0.02", "Zn 1.06 -1.99 -1.77", "Zn 0.57 2.89 0.99", "Zn 1.02 -2.39 1.75", "Zn -0.06 1.03 -3.26", "Zn 2.91 1.05 -1.57", "Zn -2.83 1.05 -1.72", "Zn -2.82 1.06 1.73", "Zn 2.96 1.04 1.64", "Zn -0.05 1.04 3.38"]}}, "notes_on_the_results": {"doubts": ["A point charge fits the far atoms' potentials poorly in the perfect crystal (a scatter of 0.05 V), so the correction is unsure.", "Atoms over two bonds from the defect moved by up to 4.0 Å, so the core has shifted or been rebuilt, or the guest has driven an atom off, and the value holds for one defect in each 13 Å of line."]}, "run_times": ["r²SCAN relaxation of the host alone in the dipole's cell, with a search for lower electronic states, in our DFT code (576 atoms): 30 s on one H100.", "a search of a defect's sites and shapes, with the learned potential PET-MAD, 2 runs (576 atoms): 315 to 580 s each on 16 vCPUs (AMD EPYC 9755).", "r²SCAN relaxation of the defect in the dipole's cell, with a search for lower electronic states, in our DFT code, 51 runs (576 atoms): 30 to 78 s each on one H100.", "relaxations with a learned potential, and not DFT, 12 runs (576 atoms): 7 to 24 s each on one shared H100.", "r²SCAN relaxation of the host after the guest has left, in the dipole's cell, with a search for lower electronic states, in our DFT code, 8 runs (576 atoms): 36 to 87 s each on one H100.", "HSE06 single point of the defect in the dipole's cell, with a search for lower electronic states, in our DFT code, 4 runs (576 atoms): 65 to 84 s each on one H100.", "HSE06 single point of the host alone in the dipole's cell, with a search for lower electronic states, in our DFT code (576 atoms): 65 s on one H100.", "r²SCAN relaxation of carriers that the clean core traps, in the dipole's cell, with a search for lower electronic states, in our DFT code, 4 runs (576 atoms): 35 to 72 s each on one H100.", "dielectric-dependent r²SCAN hybrid single point of the defect in the dipole's cell, with a search for lower electronic states, in our DFT code (576 atoms): 84 s on one H100.", "dielectric-dependent r²SCAN hybrid single point of the host alone in the dipole's cell, with a search for lower electronic states, in our DFT code (576 atoms): 84 s on one H100.", "r²SCAN relaxation of the host alone in the perfect supercell, with a search for lower electronic states, in our DFT code (576 atoms): 26 s on one H100.", "r²SCAN relaxation of the defect in the perfect supercell, with a search for lower electronic states, in our DFT code, 23 runs (576 atoms): 30 to 354 s each on one H100.", "HSE06 single point of the defect in the perfect supercell, with a search for lower electronic states, in our DFT code, 4 runs (576 atoms): 63 to 82 s each on one H100.", "HSE06 single point of the host alone in the perfect supercell, with a search for lower electronic states, in our DFT code (576 atoms): 68 s on one H100.", "dielectric-dependent r²SCAN hybrid single point of the defect in the perfect supercell, with a search for lower electronic states, in our DFT code (576 atoms): 81 s on one H100.", "dielectric-dependent r²SCAN hybrid single point of the host alone in the perfect supercell, with a search for lower electronic states, in our DFT code (576 atoms): 78 s on one H100."]}